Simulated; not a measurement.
{"formula": "CuO", "space_group": "P4_2/mmc", "property": "Raman spectrum", "method": {"name": "harmonic modes at Γ, from force constants by displacements in r²SCAN", "program": "The DFT code, with our own scripts for the modes and their symmetries", "known_error": "In our tests on 11 magnets with a gap, ten of them with a U, half of 62 measured Raman lines were met within 1.2%, and nine in ten within 3.8%."}, "notes": ["Only a few kinds of bond are examined in naming a mode's motion, so it may also stretch others.", "The magnetic order has less symmetry than the atoms, and the modes are averaged over its domains, so any splitting that it causes is left out.", "Scattering by magnons is left out.", "The remaining notes are on the crystal's structure and ground state.", "r²SCAN binds monovalent Cu in oxides too weakly against divalent Cu and the metal, by about 0.1 eV for each Cu atom in our test against measurement. So it makes Cu₂O unstable against CuO and Cu, though the real one is stable.", "r²SCAN can choose the wrong magnetic order, or give one to a crystal that really has none."], "caution": "The crystal's structure or ground state is in some doubt; see the notes after the results.", "structure": {"cell": {"a": 2.894, "c": 5.141}, "sites": [["Cu", "2c", 0, 0.5, 0], ["O", "2e", 0, 0, 0.25]], "relaxed_in": "r²SCAN", "starting_structure": "a calculated one from the Alexandria database"}, "values": {"lines_allowed_by_symmetry": 2, "strongest_line_cm-1": null, "strongest_line_percent_of_area": null, "strongest_line_efficiency_1e-9_per_cm_per_sr": null, "total_efficiency_1e-9_per_cm_per_sr": null, "lines": [{"frequency_cm-1": 317, "symmetry": "Eg", "kinetic_energy_and_motion": "O 100%"}, {"frequency_cm-1": 616, "symmetry": "B1g", "kinetic_energy_and_motion": "O 100%; stretches Cu–O"}], "optical_modes_by_where_symmetry_allows_them": {"Raman": "B1g + Eg", "infrared": "A2u + 2Eu", "neither Raman nor infrared": "B2u"}}, "ground_state": {"method": "r²SCAN", "program": "dft", "energy_above_hull_meV_per_atom": 9, "magnetic_order": "antiferromagnetic"}, "notes_on_the_results": {"notes": ["The lines' areas aren't calculated. The DFT code gives a magnet's only in a GGA, and in PBEsol without a U this one has no gap, or almost none.", "A separate calculation of its harmonic spectrum, by frozen waves, found no imaginary mode at its own wavevectors.", "The remaining notes are on the crystal's structure and ground state.", "The crystal's relaxation began in space group Cccm with 4 atoms in the primitive cell, and ended within 0.03 Å of the higher symmetry of space group P4_2/mmc.", "The crystal lies 9 meV per atom above another structure of this formula, one from the Materials Project in space group C2/c. That structure was calculated in its measured magnetic order, which our search of orders doesn't reach.", "Without a U, the gap in r²SCAN of a compound with moments on an open d shell can be several times too narrow."]}, "run_times": {"this_property": ["r²SCAN finite-difference Γ-point phonons with their ground state (8 atoms, 243 k-points, spin-polarised): 5.5 min on 16 vCPUs (AMD EPYC).", "PBEsol single point (8 atoms, 120 k-points, spin-polarised): 4 s on 4 vCPUs (AMD EPYC).", "Together these used 88 vCPU-minutes."]}}